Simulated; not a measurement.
{"formula": "Y3Pd4Si4", "space_group": "Immm", "property": "orbital make-up of the electronic states", "method": {"name": "r²SCAN, with Löwdin's projections of the states", "program": "our DFT code", "known_error": "In our tests on 61 crystals, our DFT code and VASP agreed within 0.05 eV on a centre and 1 point on a share nine times in ten, but another choice of orbitals often changes a share by 10 to 60% of itself, and typically moves a centre by 0.1 eV, or by 0.3 for an early metal's d and 0.7 for a metal's p."}, "notes": ["Our DFT code projects the states on free atoms' orbitals, made orthogonal by Löwdin's method, and our own script averages over energy, so counts and shares are approximate.", "A shell's centre is the mean energy of the middle 80% of its filled states, over all its element's atoms, and its marks are the means around their 10% and 90% points. Its count includes its share of the bonds, so a formally empty shell has one too.", "Energies are from the Fermi level, and states are counted down to −12 eV, or −17 for Y 4d and Si 3p. A shell may have gaps between its marks, so its centre is a mean and needn't be a level. Weight in a distant band can pull a mark far out, and the centre too.", "Densities of states are of both spins, and are converged to about 5%, except beside narrow peaks and in dips. Those at the Fermi level are averaged over about 0.1 eV, so beside a steep edge they take in its tail.", "The rest of the states lies in shells that aren't named, such as most elements' outer s, or in no orbital, as between the atoms. Most metals' empty p shells aren't projected on, so their neighbours' counts and shares take in part of that weight.", "The d shell of Y is wide enough to take in part of the neighbours' states, so its weight in the filled states and at the Fermi level can be too high."], "structure": {"cell": {"a": 4.13, "b": 6.942, "c": 13.665}, "sites": [["Y", "2a", 0, 0, 0], ["Y", "4j", 0.5, 0, 0.3748], ["Pd", "8l", 0, 0.2992, 0.3245], ["Si", "4h", 0, 0.1818, 0.5], ["Si", "4i", 0, 0, 0.2192]], "relaxed_in": "r²SCAN", "starting_structure": "a calculated one from the Alexandria database"}, "values": {"filled_shells": {"Y 4d": {"electrons_per_atom": 2.1, "centre_eV": -2.7, "lower_mark_eV": -7.4, "upper_mark_eV": -0.4}, "Pd 4d": {"electrons_per_atom": 9.2, "centre_eV": -3.76, "lower_mark_eV": -5.3, "upper_mark_eV": -2.1}, "Si 3p": {"electrons_per_atom": 3.0, "centre_eV": -3.07, "lower_mark_eV": -5.6, "upper_mark_eV": -0.6}}, "states_at_the_fermi_level_per_eV_per_atom": 0.56, "mean_states_per_eV_per_atom_in_ranges_from_the_fermi_level": {"−1.5 to 0 eV": 0.51, "−0.3 to 0 eV": 0.43, "0 to 0.3 eV": 0.55, "0 to 1.5 eV": 0.32}, "shares_at_the_fermi_level_percent": {"Y 4d": 35, "Si 3p": 35, "Pd 4d": 23, "the rest": 8}, "states_at_the_fermi_level_per_eV_per_atom_of_its_element": {"Y 4d": 0.72, "Pd 4d": 0.35, "Si 3p": 0.54}}, "ground_state": {"method": "r²SCAN", "program": "our DFT code", "energy_above_hull_meV_per_atom": 35, "magnetic_order": "none"}, "notes_on_the_results": {"notes": ["Within 1.5 eV of the Fermi level the density of states, per eV and atom and averaged over about 0.1 eV, is highest (0.65) at −1.30 eV. Within 1.5 eV of the Fermi level it is lowest (0.18) at +1.30 eV.", "The remaining notes are on the crystal's structure and ground state.", "Another structure of this formula, one built by analogy with a form of Ce₃Pd₄Si₄, in space group Immm too but with its atoms arranged differently, lies 15 meV per atom below the crystal."]}, "run_times": {"this_property": ["Our DFT code, r²SCAN single point with density of states (11 atoms, 9×9×9 k-mesh, 17×17×17 k-mesh for the density of states): 1.7 min on 16 vCPUs (Intel Xeon)."]}}